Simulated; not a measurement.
{"formula": "ErPt3Al5", "space_group": "Pnma", "property": "relaxed structure and formation energy", "method": {"name": "r²SCAN", "program": "our DFT code", "known_error": "On compounds of trivalent lanthanides with 4f in the core in our tests, it missed measured volumes by 1.5% and five formation enthalpies by 0.1 eV per atom on average. Its competing phases and elements may have used any of our builds. Put on one zero, their energies agreed within 0.13 meV per atom in nine of ten, but about one magnetic run in fifty ended in another state."}, "notes": ["A learned potential took the relaxation's first steps, and DFT finished it. No distortion of lower symmetry was looked for, except any that an order of spins or orbitals brings, so the crystal may be unstable against one.", "The values with spin–orbit coupling rest on a further run, with no atom moved. All the others leave it out. In our tests on six compounds, our DFT code and VASP differed by 0.01 eV per atom on average in the coupling's effect on the formation energy. The coupling's change in the states at the Fermi level is from a coarse mesh of k-points, which in our tests left it up to 0.06 per eV per atom off.", "The hull is built from a list of measured and predicted phases of these elements, in the same method. Most of those were relaxed by a learned potential and then loosely by DFT, which in a few left the potential's cell as it was.", "The states at the Fermi level are averaged over about 0.1 eV.", "A label such as Pt1 counts that element's sites, in the structure's order.", "Our list of phases has no other structure of this formula, so none was compared.", "Er is calculated as trivalent, with its 4f electrons held in the core, so their moment and levels are left out. Its PAW file is pslibrary's, regenerated with an added f projector that was set by agreement with VASP.", "Holding 4f in the core leaves false steps in formation energy from one lanthanide to the next. The energy above the hull mostly cancels these steps. A frozen 4f shell overstates the lanthanides' contraction.", "Its values with spin–orbit coupling are our DFT code's without it, plus the changes that VASP finds in r²SCAN, since our DFT code can't add it with our PAW files that hold 4f electrons in the core."], "values": {"formation_energy_eV_per_atom": -1.098, "energy_above_hull_meV_per_atom": 0, "band_gap_eV": 0.0, "states_at_fermi_level_per_eV_per_atom": 0.3, "unenhanced_sommerfeld_coefficient_mJ_per_K2_per_mol_of_atoms": 0.7, "density_g_per_cm3": 9.71, "volume_Å3_per_atom": 16.86, "magnetic_order_without_4f_moments": "none", "formation_energy_with_spin_orbit_eV_per_atom": -1.079, "band_gap_with_spin_orbit_eV": 0.0, "states_at_fermi_level_with_spin_orbit_per_eV_per_atom": 0.3, "dimensions_of_bonding": 3, "is_polar": false, "nearest_neighbours_Å": {"Pt–Al": 2.47, "Er–Pt": 3.15}, "neighbours": {"Er": "6 Pt (4 at 3.15 and 2 at 3.19 Å) and 11 Al at 3.18 to 3.60 Å", "Pt1": "7 Al at 2.47 to 2.61 Å and 2 Er at 3.15 Å", "Pt2 and Pt3": "7 Al at 2.48 to 2.73 Å, 1 Pt at 3.12 Å and 2 Er at 3.15 to 3.19 Å", "Al1": "4 Pt (1 at 2.48, 2 at 2.49 and 1 at 2.53 Å), 5 Al (2 at 2.73, 2 at 2.76 and 1 at 2.86 Å) and 1 Er at 3.18 Å", "Al2": "5 Pt (1 at 2.51, 2 at 2.65 and 2 at 2.73 Å), 8 Al at 2.86 to 3.44 Å and 1 Er at 3.47 Å", "Al3": "4 Pt (1 at 2.47, 1 at 2.52 and 2 at 2.56 Å), 5 Al (1 at 2.80, 2 at 2.87 and 2 at 3.11 Å) and 3 Er (1 at 3.35 and 2 at 3.46 Å) [distorted cuboctahedron]", "Al4": "4 Pt (1 at 2.53, 1 at 2.59 and 2 at 2.61 Å), 5 Al (1 at 2.80, 2 at 2.87 and 2 at 2.94 Å) and 3 Er (2 at 3.21 and 1 at 3.60 Å)", "Al5": "4 Pt (1 at 2.51 and 3 at 2.64 Å), 5 Al (2 at 2.76, 2 at 2.81 and 1 at 3.06 Å) and 3 Er (2 at 3.36 and 1 at 3.50 Å)"}, "lowest_mixture_of_other_formulas": [{"formula": "Pt2Al3", "space_group": "P-3m1", "share_of_atoms": 0.444, "formation_energy_eV_per_atom": -1.083, "structure_is_from": "the Materials Project"}, {"formula": "Er4Pt9Al24", "space_group": "P-1", "share_of_atoms": 0.329, "formation_energy_eV_per_atom": -0.988, "structure_is_from": "the Materials Project"}, {"formula": "ErPtAl", "space_group": "Pnma", "share_of_atoms": 0.227, "formation_energy_eV_per_atom": -1.282, "structure_is_from": "the Materials Project"}], "energy_above_that_mixture_meV_per_atom": -1}, "measured": ["Measured at 293 K: a = 20.458 Å, b = 4.044 Å and c = 7.284 Å (Engel et al., Dalton Transactions, 2024; COD 7716429). The relaxed volume is 0.7% larger. In the measured cell, the relaxed fractional coordinates put every atom within 0.05 Å of its measured place.", "Measured: volume 16.74 Å³/atom (293 K, diffraction)."], "structure": {"cell": {"a": 20.379, "b": 4.064, "c": 7.33}, "sites": [["Er", "4c", 0.1389, 0.25, 0.1175], ["Pt", "4c", 0.2429, 0.25, 0.6355], ["Pt", "4c", 0.4143, 0.25, 0.9182], ["Pt", "4c", 0.4257, 0.25, 0.3427], ["Al", "4c", 0.0161, 0.25, 0.3841], ["Al", "4c", 0.1195, 0.25, 0.6478], ["Al", "4c", 0.291, 0.25, 0.9452], ["Al", "4c", 0.2987, 0.25, 0.3271], ["Al", "4c", 0.4923, 0.25, 0.6309]], "relaxed_in": "r²SCAN", "before_relaxation": {"source": "a measured one from the Crystallography Open Database", "space_group": "Pnma", "cell": {"a": 20.458, "b": 4.044, "c": 7.284}, "sites": [["Er", "4c", 0.1399, 0.25, 0.1201], ["Pt", "4c", 0.2418, 0.25, 0.6302], ["Pt", "4c", 0.4148, 0.25, 0.9184], ["Pt", "4c", 0.4252, 0.25, 0.3408], ["Al", "4c", 0.0158, 0.25, 0.3832], ["Al", "4c", 0.1191, 0.25, 0.6447], ["Al", "4c", 0.2919, 0.25, 0.939], ["Al", "4c", 0.2988, 0.25, 0.3234], ["Al", "4c", 0.4924, 0.25, 0.6298]]}}, "notes_on_the_results": {"notes": ["The formation energy is relative to hcp Er (taken without spin, though weak 5d moments would lower that metal by about 20 meV per atom in r²SCAN with 4f frozen), fcc Pt and fcc Al.", "The relaxed crystal is itself among the listed phases, and the Materials Project or the COD lists a sample in its space group.", "No lower state came from starting with parallel spins."]}, "run_times": {"relaxation_and_ground_state": ["The learned potential PET-OMat, first guess at the structure, which DFT may not use (36 atoms): 10 s on 4 vCPUs (AMD EPYC).", "Our DFT code, r²SCAN single point, 5 runs (36 atoms): from 12 s (56 k-points, light settings) to 28 s (56 k-points, spin-polarised, light settings) on 16 vCPUs (AMD EPYC), summing to 1.8 min.", "Our DFT code, r²SCAN relaxation, 2 runs (36 atoms, 5 steps): 30 s (60 k-points) and 54 s (160 k-points) on 16 vCPUs (AMD EPYC).", "Our DFT code, r²SCAN single point with band energies (36 atoms, 80 k-points, bands at 102 k-points): 54 s on 16 vCPUs (AMD EPYC)."]}}